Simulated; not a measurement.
{"formula": "LaAu2O4", "space_group": "C2/c", "property": "relaxed structure and formation energy", "method": {"name": "r²SCAN", "program": "our DFT code", "known_error": "On oxides and halides in our tests, it missed measured formation enthalpies by 0.07 eV per atom and volumes by 1% on average. Its competing phases and elements may have used any of our builds. Put on one zero, their energies agreed within 0.13 meV per atom in nine of ten, but about one magnetic run in fifty ended in another state."}, "notes": ["A learned potential took the relaxation's first steps, and DFT finished it. No distortion of lower symmetry was looked for, except any that an order of spins or orbitals brings, so the crystal may be unstable against one.", "The values with spin–orbit coupling rest on a further run, with no atom moved and the spins started along c. All the others leave it out. In our tests on six compounds, our DFT code and VASP differed by 0.01 eV per atom on average in the coupling's effect on the formation energy.", "The hull is built from a list of measured and predicted phases of these elements, in the same method. Most of those were relaxed by a learned potential and then loosely by DFT, which in a few left the potential's cell as it was.", "In our tests the cohesive energies of 22 transition metals missed by 0.4 eV per atom on average, and a compound carries its elements' errors in proportion.", "A label such as Au1 counts that element's sites, in the structure's order.", "The formation energy is relative to double hcp La, fcc Au and O₂ molecules.", "Our list of phases has no other structure of this formula, so none was compared.", "r²SCAN can choose the wrong magnetic order, or give one to a crystal that really has none."], "caution": "Some of these results are doubtful; see the notes after them.", "structure": {"cell": {"a": 8.596, "b": 10.336, "c": 6.106, "beta": 133.32}, "sites": [["La", "4e", 0, 0.3755, 0.25], ["Au", "4a", 0, 0, 0], ["Au", "4c", 0.25, 0.25, 0], ["O", "8f", 0.1666, 0.1796, 0.2147], ["O", "8f", 0.1952, 0.4239, 0.0872]], "relaxed_in": "r²SCAN", "before_relaxation": {"source": "a guess, made by putting other elements into another crystal's structure, and relaxing or resizing it with learned potentials", "space_group": "C2/c", "cell": {"a": 8.631, "b": 10.313, "c": 6.099, "beta": 133.47}, "sites": [["La", "4e", 0, 0.3752, 0.25], ["Au", "4a", 0, 0, 0], ["Au", "4c", 0.25, 0.25, 0], ["O", "8f", 0.1634, 0.1788, 0.2113], ["O", "8f", 0.1985, 0.4251, 0.0927]]}}, "values": {"formation_energy_eV_per_atom": -1.477, "energy_above_hull_meV_per_atom": 56, "cohesive_energy_eV_per_atom": 4.64, "band_gap_eV": 0.74, "gap_is_direct": false, "least_direct_gap_eV": 0.76, "density_g_per_cm3": 10.04, "volume_Å3_per_atom": 14.1, "magnetic_order": "antiferromagnetic", "kind_of_order_is_decided_in_this_method": true, "net_moment_μB_per_formula_unit": 0.0, "formation_energy_with_spin_orbit_eV_per_atom": -1.493, "band_gap_with_spin_orbit_eV": 0.7, "dimensions_of_bonding": 3, "is_polar": false, "nearest_neighbours_Å": {"Au–O": 2.01, "La–O": 2.52}, "neighbours": {"La": "8 O (4 at 2.52 and 4 at 2.57 Å)", "Au1": "4 O (2 at 2.15 and 2 at 2.19 Å) [AuO₄ square, angles 81 to 99°]", "Au2": "4 O (2 at 2.01 and 2 at 2.02 Å) [AuO₄ square, angles 84 to 96°]", "O1": "2 Au at 2.01 and 2.15 Å (107° apart) and 2 La at 2.52 and 2.57 Å", "O2": "2 Au at 2.02 and 2.19 Å (108° apart) and 2 La at 2.52 and 2.57 Å"}, "shortest_distances_of_other_pairs_Å": {"Au–Au": 3.05, "La–Au": 3.62, "La–La": 3.99}, "lowest_mixture_of_other_formulas": [{"formula": "LaAu3O6", "space_group": "P-3m1", "share_of_atoms": 0.476, "formation_energy_eV_per_atom": -1.128, "structure_is_from": "our own calculations"}, {"formula": "LaAuO3", "space_group": "Pbcm", "share_of_atoms": 0.476, "formation_energy_eV_per_atom": -2.09, "structure_is_from": "the Materials Project"}, {"formula": "Au", "share_of_atoms": 0.048}], "energy_above_that_mixture_meV_per_atom": 56}, "notes_on_the_results": {"notes": ["Through its 8 O, La shares edges with 4 La and 4 Au, and corners with 8 Au. Through its 4 O, each Au shares edges with 2 La, and corners with 4 La and 4 Au (Au–O–Au 107 to 108°).", "The relaxed crystal is itself among the listed phases, one built by analogy with a form of LaCu₂O₄.", "The band gap is indirect, from the zone-boundary point k = (0.5, 0.5, −0.5) to a point near k = (0.33, 0.52, 0). The least direct gap lies at a point near k = (0.33, 0.52, 0). Here k is in the reciprocal axes of the conventional cell.", "Without a U, the gap in r²SCAN of a compound with moments on an open d shell can be several times too narrow."]}, "run_times": {"relaxation_and_ground_state": ["The learned potential PET-MAD, first guess at the structure, which DFT may not use (14 atoms): 16 s on 4 vCPUs (AMD EPYC).", "Our DFT code, r²SCAN single point, 4 runs (14 atoms): from 7 s (60 k-points, light settings) to 15 s (48 k-points, spin-polarised) on 4 vCPUs (AMD EPYC), summing to 42 s.", "Our DFT code, r²SCAN single point, 10 runs (spin-polarised): from 7 s (14 atoms, 60 k-points, light settings) to 23 s (56 atoms, 16 k-points, light settings) on 16 vCPUs (AMD EPYC), summing to 2.2 min.", "Our DFT code, r²SCAN relaxation (14 atoms, 5×5×5 k-mesh, spin-polarised, 9 steps): 24 s on 16 vCPUs (AMD EPYC).", "Our DFT code, r²SCAN single point with band energies, 3 runs (14 atoms, spin-polarised): from 12 s (60 k-points, bands at 20 k-points) to 49 s (192 k-points, bands at 347 k-points) on 16 vCPUs (AMD EPYC), summing to 85 s.", "Our DFT code, r²SCAN+SOC single point with band energies (14 atoms, 60 k-points, bands at 20 k-points): 29 s on 16 vCPUs (AMD EPYC).", "Together these used 76 vCPU-minutes."]}}